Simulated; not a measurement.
{"formula": "SiAs", "space_group": "C2/m", "property": "point defect", "of": {"defect": "Ge on As's site", "site": ["As", "4i", 0.3342, 0, 0.3282]}, "method": {"name": "DD-RSH-CAM supercell at one k-point, with the atoms held where r²SCAN+rVV10 left them after a search in PBEsol, and corrected for its size", "program": "VASP 6.6.1, with our DFT code for the band gap and the permittivities, our DFT code for the step to the valence-band top, and pydefect 0.10.1 for the correction", "known_error": "Four deep acceptors' levels were 0.4 to 1.2 eV deeper than measured. Any check of this hybrid's levels against measurement, here or in the notes, used r²SCAN's step from the supercell's highest filled level to the valence-band top. None was repeated with the hybrid's own step, which is used here. That step is calculated in our DFT code, and is taken to be the same in VASP."}, "notes": ["Charges from +1 to −1 were calculated, in a supercell of 48 atoms whose images lie 9.8 Å apart. There, at one mean-value k-point, away from Γ, VASP relaxed nine defect structures with PBEsol, and then, with r²SCAN+rVV10, the best at each charge that the defect held. A relaxation stops, often at its first step in the second functional, once it is predicted to gain under 4 meV more in the first or 8 meV in the second, and that gain is counted. One that runs out of steps may have up to 50 meV left. The size correction (after Kumagai and Oba) uses a static permittivity of 7.7 to 11.7 by axis. Of three sites it is on the one that is lowest at a charge of −1, by 0.03 and 0.08 eV in PBEsol. Its other charges were started only there, and on another site its levels may differ.", "Only the nearest neighbours are listed, so longer bonds may be left out.", "The remaining notes are on the crystal's structure and ground state.", "The gap in r²SCAN+rVV10 is typically 20 to 30% too narrow, by our tests."], "structure": {"cell": {"a": 16.235, "b": 3.67, "c": 9.63, "beta": 107.04}, "sites": [["Si", "4i", 0.0665, 0, 0.0901], ["Si", "4i", 0.2629, 0, 0.7063], ["Si", "4i", 0.368, 0, 0.5853], ["As", "4i", 0.0383, 0, 0.322], ["As", "4i", 0.3342, 0, 0.3282], ["As", "4i", 0.3496, 0, 0.9524]], "relaxed_in": "r²SCAN+rVV10", "starting_structure": "a calculated one from the Open Quantum Materials Database"}, "values": {"host_band_gap_eV": 1.58, "stable_charges": [0, -1], "transition_levels": [{"charges": "0/-1", "above_valence_band_eV": 0.32, "below_conduction_band_eV": 1.26}]}, "ground_state": {"method": "r²SCAN+rVV10", "program": "our DFT code", "energy_above_hull_meV_per_atom": 0, "magnetic_order": "none"}, "notes_on_the_results": {"notes": ["VASP then ran DD-RSH-CAM on three of the defect's structures and on the perfect cell, with the atoms held. Those are the states that were stable in r²SCAN or might become so, and the hybrid hasn't tested any other charge. The valence-band top is the perfect cell's highest level, moved by DD-RSH-CAM's own step from its k-point to the true top, and the gap of 1.6 eV is DD-RSH-CAM's by our DFT code. The step from the perfect cell's highest filled level to the valence-band top is 0.51 eV, by two DD-RSH-CAM runs in our DFT code on r²SCAN+rVV10's structures: the perfect supercell at its one k-point, and the crystal's own cell on a k-mesh. Having only one k-point shifts that level, usually downwards through the exact exchange, and counting the step from it cancels that error. DD-RSH-CAM's share of exact exchange falls from 100% at short range to 11% at long range, which is the inverse of the crystal's electronic permittivity, and is half way between at 0.4 Å.", "As the Fermi level rises through the gap, the defect's charge goes from 0 to −1. (0/−1) lies 0.32 eV above the valence-band top and 1.26 eV below the conduction-band bottom. No positive state was found to be stable in the gap (though the crossing (+1/0) lies only 0.12 eV inside the valence band).", "Counting from the valence-band top, the study from r²SCAN+rVV10's energies, in HSE06's gap of 1.5 eV, has (0/−1) at 0.28 eV. That puts (0/−1) 1.25 eV below HSE06's conduction-band bottom.", "At a charge of −1, it has 3 Si at 2.42 Å, where As had 3 Si at 2.38 Å, and lies 0.3 Å off the site. At a charge of 0, with one unpaired electron and 50% of the atoms' spin on one Ge, it has 3 Si at 2.38 Å, where As had 3 Si at 2.38 Å."]}, "run_times": {"this_property": ["Our DFT code, r²SCAN DFPT permittivity and Born charges with their ground state (12 atoms, 96 k-points, further k-points of its own for the field's response): 2.9 min on 4 vCPUs (Intel Xeon Platinum 8559C).", "Our DFT code, RPA@r²SCAN dielectric matrix at one q-point with its ground state (12 atoms, 3 k-points, 1,144 empty bands, 150 eV screening cutoff): 20 s on 16 vCPUs (AMD EPYC).", "Our DFT code, DD-RSH-CAM single point (12 atoms, 60 k-points): 1.8 min on 16 vCPUs (AMD EPYC).", "Our DFT code, DD-RSH-CAM's screened stand-in single point with band energies (12 atoms, 60 k-points, bands at 4 k-points): 2.5 min on 16 vCPUs (AMD EPYC).", "Our DFT code, r²SCAN single point, 2 runs (12 atoms): 6 s (36 k-points) and 26 s (144 k-points) on 4 vCPUs (Intel Xeon).", "Our DFT code, r²SCAN single point with band energies, 5 runs (12 atoms): from 7 s (36 k-points, bands at 15 k-points) to 22 s (36 k-points, bands at 90 k-points) on 4 vCPUs, summing to 61 s.", "Our DFT code, HSE06 single point with band energies (12 atoms, 60 k-points, bands at 4 k-points): 1.9 min on 16 vCPUs (AMD EPYC).", "Our DFT code, r²SCAN DFPT Γ-point phonons, permittivity and Born charges with their ground state (12 atoms, 96 k-points, further k-points of its own for the field's response): 77 s on 16 vCPUs (AMD EPYC).", "pydefect, finite-size charge corrections, 10 runs: 2 to 3 s each on 4 vCPUs (AMD EPYC), summing to 24 s.", "Our DFT code, DD-RSH-CAM single point of the perfect supercell for the step to the valence-band top (48 atoms, 1 k-point): 30 s on 16 vCPUs (Intel Xeon).", "Our DFT code, DD-RSH-CAM single point with band edges for the step to the valence-band top (12 atoms, 84 k-points): 1.8 min on 16 vCPUs (Intel Xeon).", "Its runs, timed or not, include those on the perfect crystal, and the semilocal search for the defect's structures."]}}